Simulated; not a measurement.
{"material": "amorphous SiO₂/largely crystalline HfO₂ with an oxide layer of 50% Dy and 50% Zr, at 10.9×10¹⁴ cations/cm²", "family": "thinner and thicker dipole layers between amorphous silica and largely crystalline hafnia", "design": {"dopant": "Dy", "codopant": "Zr", "share": 50, "cations": 12}, "added_cations_1e14_per_cm2": {"Dy": 5.44, "Zr": 5.44}, "method": "Learned potentials made this structure. NEP89 quenched the two films, and PET-MAD relaxed them, and then, with every mass set to 25 u, melted the middle of the stack at 5000 K, held it at 3200 K for 4.5 ps, cooled it to 1400 K in 9 ps and then to 100 K, and relaxed it. r²SCAN in our DFT code at 500 eV (PAW, Γ point, dipole correction) then relaxed it for up to 12 steps, towards 0.12 eV/Å. Atoms tagged 0 stayed where the potentials put them, and those tagged 2 moved as one body. The undoped stacks' and crystalline oxides' values were calculated beforehand in our DFT code, with the same PAW files. A threshold shift is the vacuum step of a blank, which is the same stack with a layer of HfO₂, less this stack's. The learned potential is poor for open 4f shells, so it melted Y in place of Dy, and only the DFT relaxation tells the two apart. There Dy is trivalent, with its 4f electrons held in the core, so their levels are left out of the gap. The blank's layer has as many cations as this one. What HSE06 adds to the blank is taken from a blank with eight. No cell was tested for whether bonds still join the silica to the hafnia.", "check_against_measurements": "At this dose the method failed its check. With La, Al and Y, mean shifts from the blank were 0.37 V off, where predicting no shift gives 0.29, though the three came out in the measured order. From the stack with no layer, which wasn't the check's zero, they were 0.20 V off. The measured values were interpolated or scaled from other doses, and the other elements and quantities are unchecked at this one. Measured with Dy alone, in other stacks: about −0.25 V from a 1 nm cap, of which an unknown share reached the interface (Van Elshocht et al., Journal of Vacuum Science and Technology B 27, 209, 2009). No measured shift was compared for Zr.", "limits": "There is no silicon channel, gate metal or fixed charge, and the layer was put at the interface by hand. The potentials have no explicit long-range electrostatics. PET-MAD's energies favour large dipoles more than r²SCAN's do, so it probably exaggerates differences between layers. The slab's free faces can set its gap. The melt's height is fixed by an assumed volume for each oxide, which the added thickness mostly repeats.", "note": "This is one small glass. Its step scatters from glass to glass by 0.6 to 1.2 V, depending on the layer, so only the mean of many is a prediction. A state's shares are as our DFT code divides it among the atoms, and another division would give other shares.", "caution": "Some of these results are doubtful; see the notes after them.", "zero_of_the_shifts": "The blank only adds HfO₂ to HfO₂, which should shift nothing, yet its vacuum step lies 0.41 ± 0.05 V from that of the stack with no layer, for an unknown cause. So the zero of these shifts is unsure by about that much, and those from the blank were mostly more negative than the measured ones. This layer's mean shift is negative from the blank and positive from the stack with no layer, so the calculation doesn't show which way it moves a threshold.", "threshold_shift_of_all_cells_V": {"mean": -0.297, "standard_error": 0.068, "cells": 128, "mean_from_the_stack_with_no_layer": 0.113}, "r2SCAN": {"vacuum_step_hafnia_less_silica_eV": -1.521, "slab_gap_eV": 4.161, "highest_filled_state_shares": {"Si": 0.0, "O": 0.94, "Hf": 0.04, "Dy": 0.01, "Zr": 0.01}, "lowest_empty_state_shares": {"Si": 0.0, "O": 0.4, "Hf": 0.6, "Dy": 0.0, "Zr": 0.0}, "threshold_shift_V": -0.322, "largest_force_left_eV_per_angstrom": 0.111, "dopants": {"Dy": {"effective_coordination_number": 5.79, "oxygen_bond_angstrom": 2.284, "share_of_its_oxygens_on_Si": 0.35, "share_of_its_oxygens_on_Hf": 0.58}, "Zr": {"effective_coordination_number": 5.09, "oxygen_bond_angstrom": 2.061, "share_of_its_oxygens_on_Si": 0.42, "share_of_its_oxygens_on_Hf": 0.31}}, "Si_O_Si_bridges": 40, "oxygens_on_one_Si": 16, "O_O_bonds": 0}, "structure_from_the_learned_potentials": {"cell_angstrom": [10.5, 10.5, 31.0], "elements": "Si O O O O Si O Si O O O O O O O O Si O O O O Si Si O Si Si Si Si O O O O O O O O O Si O O O Si Si O O O Si O Si Si Si Si O O Si O O O O O O O Si Si O O Si Si O Si O O Hf O O O Hf O O Hf O Hf Hf Hf O O O Hf Hf Hf O O O O O O O O O O O Hf O Hf Hf O O O Hf Hf O Hf O Hf O O O O O Hf Hf O O O O O Hf O O O O Hf Hf O Hf O O O O O O O Hf Hf O Dy Zr O Zr O O O Dy O O Zr O O O O O Dy Zr O O Dy O O Dy Dy O O O O Zr O Zr", "tags": "111110011001101000000000011101110111111111001001100110110110101100000001212111111121211212121212122122221121111111212222212221112212211122221222111111111111111111111111111111111", "positions_angstrom": [[1.049, 9.748, 13.658], [5.516, 3.52, 10.94], [8.616, 7.367, 12.389], [3.004, 7.44, 11.568], [4.104, 10.365, 10.656], [8.188, 0.898, 7.009], [1.486, 5.811, 5.36], [2.82, 0.536, 11.345], [0.404, 7.573, 11.106], [5.612, 6.841, 7.357], [10.018, 4.666, 8.62], [8.162, 3.364, 10.183], [3.357, 1.072, 19.581], [2.063, 1.444, 7.98], [8.859, 9.162, 10.516], [3.98, 1.221, 6.032], [5.26, 0.381, 6.602], [0.76, 6.857, 7.676], [5.217, 0.581, 8.203], [10.128, 4.132, 6.113], [8.543, 2.496, 7.336], [6.962, 6.324, 8.155], [1.515, 7.2, 6.27], [6.756, 0.891, 6.197], [4.861, 9.972, 9.311], [1.696, 6.596, 11.211], [9.498, 2.462, 10.639], [7.449, 1.762, 16.234], [9.312, 0.175, 6.035], [3.323, 2.046, 11.687], [7.286, 5.088, 12.008], [1.522, 5.467, 12.376], [3.102, 7.544, 6.483], [10.156, 9.455, 12.819], [3.249, 8.905, 16.477], [2.255, 10.313, 12.684], [6.287, 9.432, 9.919], [0.512, 4.238, 12.637], [1.634, 0.23, 10.283], [10.235, 1.656, 9.401], [6.59, 5.462, 9.495], [4.792, 2.674, 12.164], [1.259, 4.335, 6.074], [4.125, 8.691, 8.618], [1.739, 5.758, 9.845], [7.865, 5.227, 7.29], [2.407, 1.551, 6.35], [1.662, 8.33, 14.214], [8.251, 5.922, 12.968], [0.943, 5.465, 8.497], [9.067, 4.085, 7.369], [7.757, 9.167, 9.319], [5.828, 1.54, 12.609], [0.387, 9.993, 7.899], [9.656, 8.396, 11.686], [0.868, 3.458, 13.998], [1.448, 0.438, 5.654], [8.995, 1.521, 11.821], [8.49, 5.073, 16.959], [7.754, 7.709, 8.588], [0.163, 3.451, 11.281], [8.077, 10.421, 8.354], [6.897, 4.321, 10.616], [2.24, 4.557, 18.383], [0.643, 8.482, 5.717], [5.111, 9.277, 6.278], [0.287, 9.986, 6.276], [4.492, 8.036, 7.161], [2.027, 2.975, 5.616], [0.948, 0.635, 8.901], [1.867, 4.512, 7.577], [9.599, 4.968, 13.164], [8.498, 9.687, 24.101], [9.272, 0.727, 19.803], [4.617, 9.68, 25.587], [0.562, 2.847, 21.12], [4.181, 1.021, 21.389], [8.041, 2.695, 14.997], [8.65, 3.217, 19.397], [5.714, 8.726, 18.441], [6.028, 1.083, 20.896], [3.719, 7.785, 21.253], [0.663, 0.926, 25.198], [7.512, 10.367, 20.509], [7.382, 0.938, 23.818], [8.482, 6.332, 22.029], [2.889, 4.613, 19.915], [5.914, 0.933, 25.212], [7.235, 6.802, 20.524], [3.255, 6.171, 24.107], [8.784, 9.779, 22.001], [1.808, 9.673, 25.626], [5.197, 6.414, 20.799], [4.617, 6.175, 25.589], [8.58, 5.643, 19.54], [1.809, 6.17, 25.626], [2.865, 3.339, 17.491], [7.062, 6.187, 25.64], [1.812, 2.672, 25.625], [6.389, 8.67, 20.604], [4.667, 4.431, 23.624], [0.665, 7.924, 25.203], [4.663, 0.928, 23.626], [0.664, 4.423, 25.201], [1.681, 4.47, 21.536], [0.658, 4.27, 18.705], [4.62, 2.683, 25.581], [8.715, 1.29, 17.144], [4.409, 1.976, 17.987], [10.447, 8.058, 21.438], [6.837, 4.6, 20.957], [10.177, 1.067, 21.568], [7.391, 9.825, 18.598], [8.968, 4.333, 21.132], [9.91, 0.938, 23.614], [8.619, 2.526, 22.034], [9.914, 7.932, 23.619], [4.667, 7.923, 23.629], [9.867, 9.687, 25.572], [5.914, 4.433, 25.214], [8.5, 6.187, 24.107], [3.163, 5.896, 22.058], [7.385, 7.935, 23.821], [7.063, 2.684, 25.634], [7.06, 9.684, 25.631], [0.814, 8.351, 17.736], [4.825, 4.463, 21.125], [0.811, 0.748, 18.062], [2.136, 0.923, 23.81], [9.868, 6.181, 25.58], [3.476, 2.883, 21.95], [8.498, 2.688, 24.103], [3.253, 9.674, 24.108], [1.803, 7.788, 20.653], [7.21, 6.785, 16.363], [2.329, 6.017, 17.713], [9.912, 4.435, 23.618], [2.141, 7.922, 23.817], [7.385, 4.44, 23.823], [2.137, 4.423, 23.812], [0.252, 5.714, 21.238], [9.87, 2.683, 25.574], [5.916, 7.93, 25.216], [3.253, 2.675, 24.104], [6.339, 2.483, 17.202], [6.95, 4.312, 18.45], [9.629, 4.514, 15.363], [0.744, 0.295, 14.819], [4.788, 5.159, 14.667], [5.947, 8.372, 16.419], [5.305, 6.61, 13.514], [3.185, 6.322, 14.919], [2.065, 9.658, 19.105], [5.021, 0.048, 17.826], [0.281, 6.021, 15.906], [4.769, 10.092, 15.74], [3.541, 9.705, 21.958], [9.332, 8.118, 19.842], [8.781, 7.831, 16.921], [5.075, 3.415, 19.392], [6.774, 0.496, 15.438], [1.708, 2.053, 15.555], [3.674, 7.791, 13.416], [3.952, 8.506, 19.401], [3.786, 1.392, 16.025], [9.434, 9.713, 17.826], [0.799, 9.977, 21.139], [7.867, 5.978, 14.535], [10.089, 6.395, 18.151], [7.673, 1.108, 13.377], [4.457, 3.627, 13.442], [5.805, 5.22, 16.359], [6.581, 6.793, 18.467], [0.026, 3.084, 16.464], [1.943, 7.411, 16.223], [4.62, 9.419, 13.881], [10.126, 2.375, 18.332]]}, "structure_after_r2SCAN": {"cell_angstrom": [10.5, 10.5, 31.0], "elements": "Si O O O O Si O Si O O O O O O O O Si O O O O Si Si O Si Si Si Si O O O O O O O O O Si O O O Si Si O O O Si O Si Si Si Si O O Si O O O O O O O Si Si O O Si Si O Si O O Hf O O O Hf O O Hf O Hf Hf Hf O O O Hf Hf Hf O O O O O O O O O O O Hf O Hf Hf O O O Hf Hf O Hf O Hf O O O O O Hf Hf O O O O O Hf O O O O Hf Hf O Hf O O O O O O O Hf Hf O Dy Zr O Zr O O O Dy O O Zr O O O O O Dy Zr O O Dy O O Dy Dy O O O O Zr O Zr", "tags": "111110011001101000000000011101110111111111001001100110110110101100000001212111111121211212121212122122221121111111212222212221112212211122221222111111111111111111111111111111111", "positions_angstrom": [[1.022, 9.678, 13.622], [5.488, 3.498, 10.857], [8.506, 7.333, 12.329], [2.951, 7.438, 11.528], [4.08, 10.332, 10.653], [8.188, 0.898, 7.009], [1.486, 5.811, 5.36], [2.798, 0.518, 11.334], [0.321, 7.399, 11.119], [5.612, 6.841, 7.357], [10.018, 4.666, 8.62], [8.146, 3.327, 10.11], [3.357, 0.985, 19.483], [2.063, 1.444, 7.98], [8.875, 9.132, 10.487], [3.98, 1.221, 6.032], [5.26, 0.381, 6.602], [0.76, 6.857, 7.676], [5.217, 0.581, 8.203], [10.128, 4.132, 6.113], [8.543, 2.496, 7.336], [6.962, 6.324, 8.155], [1.515, 7.2, 6.27], [6.756, 0.891, 6.197], [4.861, 9.972, 9.311], [1.684, 6.52, 11.211], [9.481, 2.444, 10.6], [7.432, 1.706, 16.142], [9.312, 0.175, 6.035], [3.306, 2.035, 11.617], [7.298, 4.977, 11.98], [1.591, 5.364, 12.359], [3.102, 7.544, 6.483], [10.148, 9.356, 12.773], [3.216, 8.868, 16.426], [2.204, 10.369, 12.702], [6.289, 9.435, 9.921], [0.523, 4.176, 12.607], [1.612, 0.197, 10.279], [10.232, 1.653, 9.367], [6.595, 5.461, 9.49], [4.782, 2.64, 12.079], [1.259, 4.335, 6.074], [4.125, 8.691, 8.618], [1.766, 5.717, 9.83], [7.865, 5.227, 7.29], [2.407, 1.551, 6.35], [1.688, 8.268, 14.129], [8.242, 5.862, 12.908], [0.943, 5.465, 8.497], [9.067, 4.085, 7.369], [7.755, 9.165, 9.311], [5.826, 1.503, 12.497], [0.387, 9.993, 7.899], [9.616, 8.31, 11.653], [0.816, 3.35, 13.953], [1.448, 0.438, 5.654], [8.987, 1.494, 11.774], [8.484, 5.043, 16.874], [7.754, 7.709, 8.588], [0.142, 3.435, 11.235], [8.077, 10.421, 8.354], [6.884, 4.275, 10.564], [2.21, 4.498, 18.302], [0.643, 8.482, 5.717], [5.111, 9.277, 6.278], [0.287, 9.986, 6.276], [4.492, 8.036, 7.161], [2.027, 2.975, 5.616], [0.948, 0.635, 8.901], [1.867, 4.512, 7.577], [9.638, 4.984, 13.101], [8.574, 9.577, 23.985], [9.344, 0.644, 19.673], [4.693, 9.57, 25.471], [0.596, 2.749, 20.978], [4.21, 0.912, 21.27], [8.015, 2.633, 14.898], [8.61, 3.127, 19.294], [5.745, 8.676, 18.342], [6.047, 0.969, 20.76], [3.713, 7.689, 21.116], [0.74, 0.816, 25.082], [7.567, 10.288, 20.395], [7.459, 0.828, 23.702], [8.517, 6.257, 21.914], [2.876, 4.536, 19.822], [5.991, 0.823, 25.095], [7.229, 6.708, 20.422], [3.331, 6.061, 23.991], [8.856, 9.673, 21.872], [1.884, 9.563, 25.509], [5.187, 6.327, 20.628], [4.694, 6.065, 25.472], [8.575, 5.554, 19.442], [1.886, 6.061, 25.509], [2.842, 3.28, 17.418], [7.139, 6.077, 25.523], [1.889, 2.562, 25.508], [6.445, 8.597, 20.505], [4.744, 4.321, 23.507], [0.742, 7.814, 25.086], [4.74, 0.818, 23.51], [0.741, 4.314, 25.085], [1.693, 4.378, 21.446], [0.629, 4.216, 18.623], [4.697, 2.573, 25.464], [8.698, 1.242, 17.051], [4.396, 1.914, 17.903], [10.46, 7.952, 21.301], [6.841, 4.526, 20.883], [10.242, 0.966, 21.447], [7.431, 9.76, 18.497], [8.969, 4.242, 21.001], [9.986, 0.828, 23.498], [8.672, 2.408, 21.911], [9.991, 7.822, 23.502], [4.744, 7.813, 23.513], [9.944, 9.577, 25.456], [5.99, 4.323, 25.097], [8.577, 6.077, 23.99], [3.2, 5.789, 21.948], [7.462, 7.825, 23.705], [7.14, 2.575, 25.517], [7.136, 9.575, 25.514], [0.801, 8.298, 17.625], [4.83, 4.385, 21.019], [0.866, 0.734, 17.837], [2.213, 0.814, 23.694], [9.945, 6.072, 25.464], [3.52, 2.775, 21.838], [8.575, 2.578, 23.986], [3.33, 9.564, 23.992], [1.819, 7.687, 20.514], [7.203, 6.74, 16.269], [2.295, 5.962, 17.639], [9.988, 4.325, 23.501], [2.217, 7.812, 23.701], [7.461, 4.33, 23.706], [2.213, 4.313, 23.696], [0.276, 5.63, 21.135], [9.947, 2.573, 25.458], [5.992, 7.821, 25.1], [3.329, 2.565, 23.987], [6.318, 2.438, 17.093], [6.935, 4.262, 18.336], [9.615, 4.46, 15.278], [0.627, 0.146, 14.827], [4.774, 5.072, 14.621], [5.926, 8.311, 16.324], [5.32, 6.514, 13.461], [3.201, 6.271, 14.866], [2.089, 9.577, 18.951], [5.048, -0.005, 17.742], [0.275, 5.967, 15.807], [4.742, 10.035, 15.669], [3.588, 9.597, 21.852], [9.383, 8.029, 19.696], [8.776, 7.782, 16.801], [5.075, 3.34, 19.297], [6.752, 0.435, 15.36], [1.615, 1.895, 15.575], [3.709, 7.712, 13.349], [3.987, 8.461, 19.304], [3.738, 1.315, 15.97], [9.46, 9.665, 17.658], [0.854, 9.891, 20.989], [7.859, 5.898, 14.469], [10.073, 6.341, 18.049], [7.644, 1.035, 13.303], [4.465, 3.565, 13.375], [5.808, 5.162, 16.298], [6.613, 6.742, 18.363], [-0.018, 3.053, 16.412], [1.924, 7.346, 16.132], [4.625, 9.348, 13.812], [10.122, 2.31, 18.262]]}, "notes_on_the_results": {"known_limit": "Where our DFT code holds a lanthanide's 4f shell in the core, it uses pslibrary's PAW files with an added f projector. That projector was set by agreement with VASP, so a repeat in VASP isn't wholly independent. "}, "run_times": ["melt and quench of 2 cells with the learned potential PET-MAD, 64 runs (177 atoms): 2,281 to 5,021 s each on 4 vCPUs (AMD EPYC, Intel Xeon).", "r²SCAN relaxation in our DFT code, 128 runs (177 atoms): 111 to 1,542 s each on 16 vCPUs (AMD EPYC, Intel Xeon).", "HSE06 single point in our DFT code, 4 runs (177 atoms): 526 to 774 s each on 16 vCPUs (AMD EPYC)."]}